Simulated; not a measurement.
{"formula": "Ag3In3Ga8", "space_group": "Immm", "property": "orbital make-up of the electronic states", "method": {"name": "r²SCAN, with Löwdin's projections of the states", "program": "our DFT code", "known_error": "In our tests on 61 crystals, our DFT code and VASP agreed within 0.05 eV on a centre and 1 point on a share nine times in ten, but another choice of orbitals often changes a share by 10 to 60% of itself, and typically moves a centre by 0.1 eV, or by 0.3 for an early metal's d and 0.7 for a metal's p."}, "notes": ["Our DFT code projects the states on free atoms' orbitals, made orthogonal by Löwdin's method, and our own script averages over energy, so counts and shares are approximate.", "A shell's centre is the mean energy of the middle 80% of its filled states, over all its element's atoms, and its marks are the means around their 10% and 90% points. Its count includes its share of the bonds, so a formally empty shell has one too.", "Energies are from the Fermi level, and states are counted down to −12 eV, or −17 for In 5s, In 5p, Ga 4s and Ga 4p. A shell may have gaps between its marks, so its centre is a mean and needn't be a level. Weight in a distant band can pull a mark far out, and the centre too.", "Densities of states are of both spins, and are converged to about 5%, except beside narrow peaks and in dips. Those at the Fermi level are averaged over about 0.1 eV, so beside a steep edge they take in its tail.", "The rest of the states lies in shells that aren't named, such as most elements' outer s, or in no orbital, as between the atoms. Most metals' empty p shells aren't projected on, so their neighbours' counts and shares take in part of that weight.", "These states are calculated without spin–orbit coupling, which would split In 5p."], "values": {"filled_shells": {"Ag 4d": {"electrons_per_atom": 9.7, "centre_eV": -5.39, "lower_mark_eV": -6.4, "upper_mark_eV": -4.2}, "In 5s": {"electrons_per_atom": 1.3, "centre_eV": -4.28, "lower_mark_eV": -8.4, "upper_mark_eV": -0.9}, "In 5p": {"electrons_per_atom": 1.5, "centre_eV": -4.05, "lower_mark_eV": -9.0, "upper_mark_eV": -0.6}, "Ga 4s": {"electrons_per_atom": 1.2, "centre_eV": -6.12, "lower_mark_eV": -9.8, "upper_mark_eV": -1.6}, "Ga 4p": {"electrons_per_atom": 2.1, "centre_eV": -3.75, "lower_mark_eV": -8.3, "upper_mark_eV": -0.7}}, "states_at_the_fermi_level_per_eV_per_atom": 0.33, "mean_states_per_eV_per_atom_in_ranges_from_the_fermi_level": {"−1.5 to 0 eV": 0.36, "−0.3 to 0 eV": 0.34, "0 to 0.3 eV": 0.33, "0 to 1.5 eV": 0.33}, "shares_at_the_fermi_level_percent": {"Ga 4p": 48, "In 5p": 17, "Ga 4s": 14, "In 5s": 11, "Ag 4d": 4, "the rest": 7}, "states_at_the_fermi_level_per_eV_per_atom_of_its_element": {"Ag 4d": 0.057, "In 5s": 0.17, "In 5p": 0.26, "Ga 4s": 0.081, "Ga 4p": 0.28}}, "structure": {"cell": {"a": 4.182, "b": 10.366, "c": 12.627}, "sites": [["Ag", "2a", 0, 0, 0], ["Ag", "4h", 0, 0.2963, 0.5], ["In", "2d", 0.5, 0, 0.5], ["In", "4j", 0.5, 0, 0.18], ["Ga", "8l", 0, 0.1233, 0.3347], ["Ga", "8l", 0, 0.2196, 0.1407]], "relaxed_in": "r²SCAN", "starting_structure": "a calculated one from the Alexandria database"}, "ground_state": {"method": "r²SCAN", "program": "our DFT code", "energy_above_hull_meV_per_atom": 68, "magnetic_order": "none"}, "notes_on_the_results": {"notes": ["Within 1.5 eV of the Fermi level the density of states, per eV and atom and averaged over about 0.1 eV, is highest (0.40) at −1.45 eV. Within 1.5 eV of the Fermi level it is lowest (0.28) at +1.05 eV."]}, "run_times": {"this_property": ["Our DFT code, r²SCAN single point with density of states (14 atoms, 9×9×9 k-mesh, 17×17×17 k-mesh for the density of states): 2.0 min on 16 vCPUs (AMD EPYC)."]}}